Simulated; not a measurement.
{"series": "On α-PdCl₂(110), one Pd atom takes one C₂H₅ after another", "what_changes": "their number", "about": "These values are gathered from the members' own records, and the series may have further members that aren't given here. A pair of members is compared in the methods that have both. The methods disagree on it if two put it in opposite orders, each by more than any stated margin, and it's otherwise too close to tell if one is within that margin. Signs are counted likewise. A percentage is null where the mean size is within the margin. Agreement between methods doesn't show that they're right.", "quantities": [{"quantity": "the energy to take up the last ligand from its acid, in eV", "methods_and_checks": ["A model of a step in thermal atomic layer etching. Materials and reagents are varied systematically, so this pair needn't be a known or workable etch. Each value is the energy of its equation's right side less the left, so a large positive one is a very unfavourable step. What isn't in square brackets is a gas. Each gas is the one written molecule, though some would condense or form dimers, as those of Al and Ga do strongly. Plane-wave PAW DFT, with no zero-point terms. Learned potentials proposed the structures, r²SCAN+rVV10 converged them, and any other method is a single point on those. RPBE has no dispersion term, so can put a state that dispersion binds, as it does a large adsorbed molecule, far too high. This sort missed our check against the temperatures at which chlorosilanes and TiCl₄ begin to etch fluoride powders, which tests only an order. Over 17 cases, the energy of an atom's whole removal from one flat face in r²SCAN+rVV10 put 28 of 38 like pairs (74%) in the measured order, where the mark was 75% and chance gives 50%. Those cases rest on seven slabs, and no other ligand or sort of surface was tested. With two or more ligands on the atom, one search alone can miss a far lower form. "], "members": [{"member": "1", "note": "[surface] + C₂H₆ → [Pd with 1 C₂H₅] + HCl.", "r²SCAN+rVV10": 1.63, "HSE06-D3(BJ)": 1.69, "rev-vdW-DF2": 1.6, "RPBE": 1.88}, {"member": "2", "note": "[Pd with 1 C₂H₅] + C₂H₆ → [Pd with 2 C₂H₅] + HCl. With 2 C₂H₅, a ligand is mainly bonded to a neighbouring Pd atom. By a learned potential, the surface with 2 C₂H₅ on its Pd atom and 2 Cl fewer is metastable by about 0.5 eV.", "r²SCAN+rVV10": 1.33, "HSE06-D3(BJ)": 1.36, "rev-vdW-DF2": 1.3, "RPBE": 1.6}], "agreement": {"margin": 0.03, "all methods but RPBE": {"on_each_member's_sign": {"agree": 2, "disagree": 0}, "on_each_pair's_order": {"agree": 1, "disagree": 0}}, "all methods": {"on_each_member's_sign": {"agree": 2, "disagree": 0}, "on_each_pair's_order": {"agree": 1, "disagree": 0}}, "HSE06-D3(BJ) against r²SCAN+rVV10": {"on_each_member's_sign": {"agree": 2, "disagree": 0}, "on_each_pair's_order": {"agree": 1, "disagree": 0}, "mean_difference": 0.045, "mean_absolute_difference_as_percent_of_the_mean_size": 3.0, "mean_absolute_difference_in_changes_between_members_as_percent_of_their_mean_size": 10.0}, "rev-vdW-DF2 against r²SCAN+rVV10": {"on_each_member's_sign": {"agree": 2, "disagree": 0}, "on_each_pair's_order": {"agree": 1, "disagree": 0}, "mean_difference": -0.03, "mean_absolute_difference_as_percent_of_the_mean_size": 2.0, "mean_absolute_difference_in_changes_between_members_as_percent_of_their_mean_size": 0.0}, "RPBE against r²SCAN+rVV10": {"on_each_member's_sign": {"agree": 2, "disagree": 0}, "on_each_pair's_order": {"agree": 1, "disagree": 0}, "mean_difference": 0.26, "mean_absolute_difference_as_percent_of_the_mean_size": 17.6, "mean_absolute_difference_in_changes_between_members_as_percent_of_their_mean_size": 6.7}}}, {"quantity": "the energy for the atom to leave with its ligands, in eV", "methods_and_checks": ["A model of a step in thermal atomic layer etching. Materials and reagents are varied systematically, so this pair needn't be a known or workable etch. Each value is the energy of its equation's right side less the left, so a large positive one is a very unfavourable step. What isn't in square brackets is a gas. Each gas is the one written molecule, though some would condense or form dimers, as those of Al and Ga do strongly. Plane-wave PAW DFT, with no zero-point terms. Learned potentials proposed the structures, r²SCAN+rVV10 converged them, and any other method is a single point on those. RPBE has no dispersion term, so can put a state that dispersion binds, as it does a large adsorbed molecule, far too high. This sort missed our check against the temperatures at which chlorosilanes and TiCl₄ begin to etch fluoride powders, which tests only an order. Over 17 cases, the energy of an atom's whole removal from one flat face in r²SCAN+rVV10 put 28 of 38 like pairs (74%) in the measured order, where the mark was 75% and chance gives 50%. Those cases rest on seven slabs, and no other ligand or sort of surface was tested. With two or more ligands on the atom, one search alone can miss a far lower form. "], "members": [{"member": "1", "note": "[Pd with 1 C₂H₅] → [vacancy] + PdCl(C₂H₅). In r²SCAN+rVV10 the vacancy can heal by 1.3 eV.", "r²SCAN+rVV10": 3.58, "HSE06-D3(BJ)": 3.79, "rev-vdW-DF2": 2.91, "RPBE": 0.55}, {"member": "2", "note": "[Pd with 2 C₂H₅] → [vacancy] + Pd(C₂H₅)₂. With 2 C₂H₅, a ligand is mainly bonded to a neighbouring Pd atom. By a learned potential, the surface with 2 C₂H₅ on its Pd atom and 2 Cl fewer is metastable by about 0.5 eV. In r²SCAN+rVV10 the vacancy can heal by 1.3 eV.", "r²SCAN+rVV10": 3.62, "HSE06-D3(BJ)": 3.83, "rev-vdW-DF2": 2.91, "RPBE": 0.37}], "agreement": {"margin": 0.03, "all methods but RPBE": {"on_each_member's_sign": {"agree": 2, "disagree": 0}, "on_each_pair's_order": {"agree": 0, "disagree": 0, "too_close_to_tell": 1}}, "all methods": {"on_each_member's_sign": {"agree": 2, "disagree": 0}, "on_each_pair's_order": {"agree": 0, "disagree": 1}}, "HSE06-D3(BJ) against r²SCAN+rVV10": {"on_each_member's_sign": {"agree": 2, "disagree": 0}, "on_each_pair's_order": {"agree": 1, "disagree": 0}, "mean_difference": 0.21, "mean_absolute_difference_as_percent_of_the_mean_size": 5.8, "mean_absolute_difference_in_changes_between_members_as_percent_of_their_mean_size": 0.0}, "rev-vdW-DF2 against r²SCAN+rVV10": {"on_each_member's_sign": {"agree": 2, "disagree": 0}, "on_each_pair's_order": {"agree": 0, "disagree": 0, "too_close_to_tell": 1}, "mean_difference": -0.69, "mean_absolute_difference_as_percent_of_the_mean_size": 19.2, "mean_absolute_difference_in_changes_between_members_as_percent_of_their_mean_size": 100.0}, "RPBE against r²SCAN+rVV10": {"on_each_member's_sign": {"agree": 2, "disagree": 0}, "on_each_pair's_order": {"agree": 0, "disagree": 1}, "mean_difference": -3.14, "mean_absolute_difference_as_percent_of_the_mean_size": 87.2, "mean_absolute_difference_in_changes_between_members_as_percent_of_their_mean_size": 550.0}}}, {"quantity": "the energy of the whole removal from this site, in eV", "methods_and_checks": ["A model of a step in thermal atomic layer etching. Materials and reagents are varied systematically, so this pair needn't be a known or workable etch. Each value is the energy of its equation's right side less the left, so a large positive one is a very unfavourable step. What isn't in square brackets is a gas. Each gas is the one written molecule, though some would condense or form dimers, as those of Al and Ga do strongly. Plane-wave PAW DFT, with no zero-point terms. Learned potentials proposed the structures, r²SCAN+rVV10 converged them, and any other method is a single point on those. RPBE has no dispersion term, so can put a state that dispersion binds, as it does a large adsorbed molecule, far too high. This sort missed our check against the temperatures at which chlorosilanes and TiCl₄ begin to etch fluoride powders, which tests only an order. Over 17 cases, the energy of an atom's whole removal from one flat face in r²SCAN+rVV10 put 28 of 38 like pairs (74%) in the measured order, where the mark was 75% and chance gives 50%. Those cases rest on seven slabs, and no other ligand or sort of surface was tested. With two or more ligands on the atom, one search alone can miss a far lower form. "], "members": [{"member": "1", "note": "[surface] + C₂H₆ → [vacancy] + PdCl(C₂H₅) + HCl. In r²SCAN+rVV10 the vacancy can heal by 1.3 eV.", "r²SCAN+rVV10": 5.21, "HSE06-D3(BJ)": 5.48, "rev-vdW-DF2": 4.51, "RPBE": 2.43}, {"member": "2", "note": "[surface] + 2 C₂H₆ → [vacancy] + Pd(C₂H₅)₂ + 2 HCl. In r²SCAN+rVV10 the vacancy can heal by 1.3 eV.", "r²SCAN+rVV10": 6.58, "HSE06-D3(BJ)": 6.88, "rev-vdW-DF2": 5.81, "RPBE": 3.85}], "agreement": {"margin": 0.03, "all methods but RPBE": {"on_each_member's_sign": {"agree": 2, "disagree": 0}, "on_each_pair's_order": {"agree": 1, "disagree": 0}}, "all methods": {"on_each_member's_sign": {"agree": 2, "disagree": 0}, "on_each_pair's_order": {"agree": 1, "disagree": 0}}, "HSE06-D3(BJ) against r²SCAN+rVV10": {"on_each_member's_sign": {"agree": 2, "disagree": 0}, "on_each_pair's_order": {"agree": 1, "disagree": 0}, "mean_difference": 0.285, "mean_absolute_difference_as_percent_of_the_mean_size": 4.8, "mean_absolute_difference_in_changes_between_members_as_percent_of_their_mean_size": 2.2}, "rev-vdW-DF2 against r²SCAN+rVV10": {"on_each_member's_sign": {"agree": 2, "disagree": 0}, "on_each_pair's_order": {"agree": 1, "disagree": 0}, "mean_difference": -0.735, "mean_absolute_difference_as_percent_of_the_mean_size": 12.5, "mean_absolute_difference_in_changes_between_members_as_percent_of_their_mean_size": 5.1}, "RPBE against r²SCAN+rVV10": {"on_each_member's_sign": {"agree": 2, "disagree": 0}, "on_each_pair's_order": {"agree": 1, "disagree": 0}, "mean_difference": -2.75, "mean_absolute_difference_as_percent_of_the_mean_size": 46.7, "mean_absolute_difference_in_changes_between_members_as_percent_of_their_mean_size": 3.6}}}, {"quantity": "the energy of the whole removal from the bulk crystal, in eV", "methods_and_checks": ["A model of a step in thermal atomic layer etching. Materials and reagents are varied systematically, so this pair needn't be a known or workable etch. Each value is the energy of its equation's right side less the left, so a large positive one is a very unfavourable step. What isn't in square brackets is a gas. Each gas is the one written molecule, though some would condense or form dimers, as those of Al and Ga do strongly. Plane-wave PAW DFT, with no zero-point terms. Learned potentials proposed the structures, r²SCAN+rVV10 converged them, and any other method is a single point on those. RPBE has no dispersion term, so can put a state that dispersion binds, as it does a large adsorbed molecule, far too high. This sort missed our check against the temperatures at which chlorosilanes and TiCl₄ begin to etch fluoride powders, which tests only an order. Over 17 cases, the energy of an atom's whole removal from one flat face in r²SCAN+rVV10 put 28 of 38 like pairs (74%) in the measured order, where the mark was 75% and chance gives 50%. Those cases rest on seven slabs, and no other ligand or sort of surface was tested. With two or more ligands on the atom, one search alone can miss a far lower form. "], "members": [{"member": "1", "note": "[Pd's share of the crystal] + C₂H₆ → PdCl(C₂H₅) + HCl.", "r²SCAN+rVV10": 2.92, "HSE06-D3(BJ)": 2.94, "rev-vdW-DF2": 2.58, "RPBE": 1.53}, {"member": "2", "note": "[Pd's share of the crystal] + 2 C₂H₆ → Pd(C₂H₅)₂ + 2 HCl.", "r²SCAN+rVV10": 4.28, "HSE06-D3(BJ)": 4.34, "rev-vdW-DF2": 3.88, "RPBE": 2.95}], "agreement": {"margin": 0.03, "all methods but RPBE": {"on_each_member's_sign": {"agree": 2, "disagree": 0}, "on_each_pair's_order": {"agree": 1, "disagree": 0}}, "all methods": {"on_each_member's_sign": {"agree": 2, "disagree": 0}, "on_each_pair's_order": {"agree": 1, "disagree": 0}}, "HSE06-D3(BJ) against r²SCAN+rVV10": {"on_each_member's_sign": {"agree": 2, "disagree": 0}, "on_each_pair's_order": {"agree": 1, "disagree": 0}, "mean_difference": 0.04, "mean_absolute_difference_as_percent_of_the_mean_size": 1.1, "mean_absolute_difference_in_changes_between_members_as_percent_of_their_mean_size": 2.9}, "rev-vdW-DF2 against r²SCAN+rVV10": {"on_each_member's_sign": {"agree": 2, "disagree": 0}, "on_each_pair's_order": {"agree": 1, "disagree": 0}, "mean_difference": -0.37, "mean_absolute_difference_as_percent_of_the_mean_size": 10.3, "mean_absolute_difference_in_changes_between_members_as_percent_of_their_mean_size": 4.4}, "RPBE against r²SCAN+rVV10": {"on_each_member's_sign": {"agree": 2, "disagree": 0}, "on_each_pair's_order": {"agree": 1, "disagree": 0}, "mean_difference": -1.36, "mean_absolute_difference_as_percent_of_the_mean_size": 37.8, "mean_absolute_difference_in_changes_between_members_as_percent_of_their_mean_size": 4.4}}}]}